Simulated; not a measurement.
{"formula": "HfRh5Si", "space_group": "P4/mmm", "property": "electric field gradients and quadrupole couplings", "method": {"name": "r²SCAN", "program": "dft", "known_error": "In our tests on 74 crystals, 83 quadrupole couplings of various elements lay typically 10% from the measured ones, and within 25% four times in five, though small ones can be far off."}, "notes": ["The gradients are for atoms at rest. Vzz is the tensor's principal value of largest size. A coupling is the size of eQVzz/h, for the isotope's tabulated quadrupole moment Q (Stone, IAEA, INDC(NDS)-0833, 2021). A site's number counts its element's sites in the structure's order.", "Spin–orbit coupling is left out, which can move the gradients at and beside Hf. In our tests it moved some heavy elements' by next to nothing, and Bi's in Bi₂Se₃ by over half."], "caution": "Some of these results are doubtful; see the notes after them.", "structure": {"cell": {"a": 3.969, "c": 6.585}, "sites": [["Hf", "1a", 0, 0, 0], ["Rh", "1c", 0.5, 0.5, 0], ["Rh", "4i", 0, 0.5, 0.2925], ["Si", "1d", 0.5, 0.5, 0.5]], "relaxed_in": "r²SCAN", "starting_structure": "a calculated one from the Alexandria database"}, "values": {"sites": {"Hf": {"Vzz_1e21_V_per_m2": -0.72, "asymmetry": 0.0, "Vzz_axis": "along c", "isotope": "177Hf", "quadrupole_coupling_size_MHz": 58.3, "highest_NQR_line_MHz": 12.5}, "Rh1": {"Vzz_1e21_V_per_m2": -9.77, "asymmetry": 0.0}, "Rh2": {"Vzz_1e21_V_per_m2": -3.4, "asymmetry": 0.12}, "Si": {"Vzz_1e21_V_per_m2": 1.17, "asymmetry": 0.0}}}, "ground_state": {"method": "r²SCAN", "program": "dft", "energy_above_hull_meV_per_atom": 63, "magnetic_order": "none"}, "notes_on_the_results": {"notes": ["At Rh1, Rh2 and Si, a coarser mesh of k-points may change the gradient by up to a quarter, or by 0.04 × 10²¹ V/m² where it is small."]}, "run_times": {"this_property": ["r²SCAN single point with electric field gradients (7 atoms, 3,872 k-points): 16 s on 16 vCPUs (AMD EPYC).", "r²SCAN single point with electric field gradients (7 atoms, 1,792 k-points): 52 s on 4 vCPUs (Intel Xeon).", "Together these used 7.7 vCPU-minutes."]}}